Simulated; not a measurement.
{"formula": "C12H8N6O2S", "space_group": "C2/c", "property": "Bader charges", "method": {"name": "r²SCAN+rVV10, with Bader's analysis of the density", "program": "our DFT code", "known_error": "In our tests on over 100 crystals, our DFT code's and VASP's mean charges of an element differed by 0.01 e in the median, and by about 0.3 e at most, in perchlorates, where our DFT code's match a calculation with all the electrons."}, "notes": ["Sites are numbered by element in the order of the structure's list, and are given only where an element's atoms differ by 0.05 e or more.", "A Bader charge is not an oxidation state: in a salt it's usually smaller, and in an alloy it also counts how the atoms share the space.", "Our own script averages the atoms' charges, and gives any maximum of the density on a bond between two like atoms of a non-metal or metalloid to those atoms.", "The remaining notes are on the crystal's structure and ground state.", "In a crystal of molecules, the gap in r²SCAN+rVV10 was typically 35 to 45% narrower than by G₀W₀ in our tests."], "structure": {"cell": {"a": 20.308, "b": 5.214, "c": 14.639, "beta": 130.6}, "sites": [["C", "8f", 0.0792, 0.2349, 0.1405], ["C", "8f", 0.1041, 0.2266, 0.2541], ["C", "8f", 0.1149, 0.0484, 0.1168], ["C", "8f", 0.1623, 0.0429, 0.3404], ["C", "8f", 0.1734, 0.1364, 0.7026], ["C", "8f", 0.1988, 0.1423, 0.8162], ["H", "8f", 0.034, 0.3759, 0.0742], ["H", "8f", 0.0971, 0.0456, 0.0294], ["H", "8f", 0.199, 0.2768, 0.6782], ["H", "8f", 0.2442, 0.2829, 0.8836], ["O", "8f", 0.0125, 0.3039, 0.8459], ["N", "8f", 0.0837, 0.3705, 0.3118], ["N", "8f", 0.1254, 0.2678, 0.4264], ["N", "8f", 0.1719, 0.0807, 0.4419], ["S", "4e", 0, 0.5695, 0.25]], "relaxed_in": "r²SCAN+rVV10", "starting_structure": "a measured one from the Crystallography Open Database"}, "values": {"mean_charges_e": {"C": 0.12, "H": 0.1, "O": -1.35, "N": -0.55, "S": 3.71}, "charges_of_unlike_sites_e": {"C1": 0.04, "C2": 0.34, "C3": -0.01, "C4": 0.42, "C5": -0.02, "C6": -0.01, "N1": -1.06, "N2": -0.05, "N3": -0.54}, "mean_basin_volumes_Å3": {"C": 10.5, "H": 6.2, "O": 17.4, "N": 13.0, "S": 4.4}}, "ground_state": {"method": "r²SCAN+rVV10", "program": "our DFT code", "energy_above_hull_meV_per_atom": 352, "magnetic_order": "none"}, "run_times": {"this_property": ["Our DFT code, r²SCAN+rVV10 single point with Bader charges (58 atoms, 81 k-points): 38 s on 16 vCPUs (AMD EPYC)."]}}